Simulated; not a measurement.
{"formula": "Ta2PtSe4S2", "space_group": "C2/m", "property": "one free layer's structure and bands, and the energy to peel it off the crystal", "method": {"name": "r²SCAN+rVV10", "program": "dft", "known_error": "In our tests its exfoliation energies lay within the wide scatter of measurements for three crystals and 35% under the one measurement for a fourth, and of gapless layers only graphene has been compared, whose work function it put 0.3 eV too low."}, "notes": ["The layer's values leave out spin–orbit coupling.", "The shortest contact between the crystal's layers is Se–Se.", "The layer was relaxed with about 14 Å of vacuum between its images, keeping its symmetry, and wasn't tested for distortions or unstable vibrations. Its cell is converged to about 0.3% by its stress, with any steps made between relaxations in fixed cells.", "The space group and the ground state are the bulk crystal's, as are the sizes of the errors in the later notes, though their warnings about the method hold for the layer too."], "caution": "Some of these results are doubtful; see the notes after them.", "values": {"exfoliation_energy_meV_per_Å2": 21.7, "exfoliation_energy_meV_per_atom": 75, "layer_band_gap_eV": 0.0, "layer_states_at_fermi_level_per_eV_per_atom": 0.16, "layer_band_overlap_eV": 0.54, "layer_work_function_eV": 5.18, "layer_magnetic_order": "none", "layer_thickness_between_outermost_nuclei_Å": 3.87, "layer_strain_when_freed_percent": {"least": -0.5, "greatest": 0.0}, "layer_spacing_in_the_crystal_Å": 6.18, "shortest_contact_between_layers_Å": 3.51}, "structure": {"free_layer": {"layer_group_in_its_standard_setting": "c2/m11", "cell": {"a": 3.357, "b": 9.439, "gamma": 100.24}, "columns": ["element", "x", "y", "height_Å"], "atoms": [["Pt", 0.0, 0.0, 0.0], ["Ta", 0.3476, 0.6952, -0.44], ["Ta", 0.6524, 0.3048, 0.44], ["Se", 0.9191, 0.8381, -1.937], ["Se", 0.1084, 0.2167, -1.395], ["Se", 0.8917, 0.7833, 1.395], ["Se", 0.0809, 0.1619, 1.937], ["S", 0.7591, 0.5183, -1.248], ["S", 0.2409, 0.4817, 1.248]], "relaxed_in": "r²SCAN+rVV10"}, "bulk_crystal": {"cell": {"a": 12.546, "b": 3.358, "c": 10.329, "beta": 117.07}, "sites": [["Pt", "2a", 0, 0, 0], ["Ta", "4i", 0.3157, 0, 0.7015], ["Se", "4i", 0.0085, 0, 0.2424], ["Se", "4i", 0.2191, 0, 0.1284], ["S", "4i", 0.3314, 0, 0.4589]], "relaxed_in": "r²SCAN+rVV10", "starting_structure": "a calculated one from the Open Quantum Materials Database"}}, "ground_state": {"method": "r²SCAN+rVV10", "program": "dft", "energy_above_hull_meV_per_atom": 14, "magnetic_order": "none"}, "notes_on_the_results": {"notes": ["The layer's bands overlap only slightly, and the method makes gaps too narrow, so the real layer may have one."]}, "run_times": {"this_property": ["r²SCAN+rVV10 single point, 14 runs (9 atoms): from 10 s (102 k-points, cell with vacuum) to 66 s (1,122 k-points) on 16 vCPUs, summing to 7.0 min.", "r²SCAN+rVV10 relaxation in a fixed cell, 4 runs (9 atoms, 102 k-points, cell with vacuum): from 17 s (4 steps) to 20 s (5 steps) on 16 vCPUs (AMD EPYC), summing to 73 s.", "r²SCAN+rVV10 single point with band energies, 3 runs (9 atoms, 102 k-points, cell with vacuum): from 17 s (bands at 114 k-points) to 17 s (bands at 30 k-points) on 16 vCPUs (AMD EPYC), summing to 51 s.", "Together these used 2.4 vCPU-hours."]}}